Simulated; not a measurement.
{"formula": "MnRh4Zn3", "space_group": "Pmmm", "property": "relaxed structure and formation energy", "method": {"name": "r²SCAN", "program": "dft", "known_error": "On magnetic metals in our tests, it missed measured formation enthalpies by 0.08 eV per atom and volumes by 2% on average. Its competing phases and elements may have used any of our builds. Put on one zero, their energies agreed within 0.13 meV per atom in nine of ten, but about one magnetic run in fifty ended in another state."}, "notes": ["A learned potential took the relaxation's first steps, and DFT finished it. No distortion of lower symmetry was looked for, except any that an order of spins or orbitals brings, so the crystal may be unstable against one.", "The hull is built from a list of measured and predicted phases of these elements, in the same method. Most of those were relaxed by a learned potential and then loosely by DFT, which in a few left the potential's cell as it was.", "In our tests the cohesive energies of 22 transition metals missed by 0.4 eV per atom on average, and a compound carries its elements' errors in proportion.", "The states at the Fermi level are averaged over about 0.1 eV.", "A label such as Rh1 counts that element's sites, in the structure's order.", "The formation energy is relative to antiferromagnetic δ-Mn (lower in r²SCAN than its usual form), fcc Rh and hcp Zn.", "Our list of phases has no other structure of this formula, so none was compared.", "r²SCAN can give a metal moments that are too large, or that the real one lacks, and can choose the wrong order."], "structure": {"cell": {"a": 3.019, "b": 4.215, "c": 8.422}, "sites": [["Mn", "1a", 0, 0, 0], ["Rh", "1f", 0.5, 0.5, 0], ["Rh", "1h", 0.5, 0.5, 0.5], ["Rh", "2s", 0.5, 0, 0.2482], ["Zn", "1c", 0, 0, 0.5], ["Zn", "2r", 0, 0.5, 0.2504]], "relaxed_in": "r²SCAN", "before_relaxation": {"source": "a calculated one from the Alexandria database", "space_group": "Pmmm", "cell": {"a": 3.05, "b": 4.256, "c": 8.493}, "sites": [["Mn", "1a", 0, 0, 0], ["Rh", "1f", 0.5, 0.5, 0], ["Rh", "1h", 0.5, 0.5, 0.5], ["Rh", "2s", 0.5, 0, 0.244], ["Zn", "1c", 0, 0, 0.5], ["Zn", "2r", 0, 0.5, 0.2506]]}}, "values": {"formation_energy_eV_per_atom": -0.444, "energy_above_hull_meV_per_atom": 7, "cohesive_energy_eV_per_atom": 4.12, "band_gap_eV": 0.0, "states_at_fermi_level_per_eV_per_atom": 0.55, "unenhanced_sommerfeld_coefficient_mJ_per_K2_per_mol_of_atoms": 1.29, "density_g_per_cm3": 10.27, "volume_Å3_per_atom": 13.4, "magnetic_order": "ferromagnetic", "kind_of_order_is_decided_in_this_method": true, "net_moment_μB_per_formula_unit": 4.02, "dimensions_of_bonding": 3, "is_polar": false, "nearest_neighbours_Å": {"Mn–Rh": 2.58, "Rh–Zn": 2.59}, "neighbours": {"Mn": "8 Rh (4 at 2.58 and 4 at 2.59 Å), 4 Zn at 2.98 Å and 2 Mn at 3.02 Å", "Rh1": "4 Mn at 2.59 Å, 4 Zn at 2.59 Å and 6 Rh (4 at 2.97 and 2 at 3.02 Å)", "Rh2": "8 Zn at 2.59 Å and 6 Rh (4 at 2.99 and 2 at 3.02 Å)", "Rh3": "2 Mn at 2.58 Å, 6 Zn (4 at 2.59 and 2 at 2.60 Å) and 6 Rh (2 at 2.97, 2 at 2.99 and 2 at 3.02 Å)", "Zn1": "8 Rh (4 at 2.59 and 4 at 2.60 Å) and 6 Zn (4 at 2.98 and 2 at 3.02 Å)", "Zn2": "8 Rh at 2.59 Å, 4 Zn (2 at 2.98 and 2 at 3.02 Å) and 2 Mn at 2.98 Å"}, "lowest_mixture_of_other_formulas": [{"formula": "MnRh6Zn5", "space_group": "Cmmm", "share_of_atoms": 0.75, "formation_energy_eV_per_atom": -0.447, "structure_is_from": "Alexandria"}, {"formula": "MnRh2Zn", "space_group": "Fm-3m", "share_of_atoms": 0.25, "formation_energy_eV_per_atom": -0.461, "structure_is_from": "the Materials Project"}], "energy_above_that_mixture_meV_per_atom": 7}, "notes_on_the_results": {"notes": ["The relaxed crystal is itself among the listed phases, one from Alexandria."]}, "run_times": {"relaxation_and_ground_state": ["The learned potential PET-OMat, first guess at the structure, which DFT may not use (8 atoms): 8 s on 4 vCPUs (Intel Xeon).", "r²SCAN single point (8 atoms, 80 k-points, spin-polarised): 12 s on 4 vCPUs (AMD EPYC).", "r²SCAN relaxation, 3 runs (spin-polarised): from 13 s (8 atoms, 378 k-points, 5 steps) to 2.2 min (32 atoms, 192 k-points, 4 steps) on 16 vCPUs (AMD EPYC), summing to 2.9 min.", "r²SCAN single point, 14 runs (spin-polarised): from 12 s (16 atoms, 240 k-points, light settings) to 78 s (32 atoms, 192 k-points) on 16 vCPUs (AMD EPYC), summing to 5.7 min.", "r²SCAN single point, 6 runs (8 atoms, spin-polarised, light settings): from 18 s (440 k-points) to 21 s (512 k-points) on 4 vCPUs (AMD EPYC), summing to 1.9 min.", "r²SCAN single point with band energies (8 atoms, 768 k-points, bands at 353 k-points, spin-polarised): 28 s on 16 vCPUs (AMD EPYC).", "Together these used 2.6 vCPU-hours."]}}